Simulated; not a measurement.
{"formula": "Ag3PO4", "space_group": "P-43n", "property": "the gap in a hybrid made for molecules, with unscreened exchange at long range", "method": {"name": "a long-range corrected hybrid, starting from the crystal as relaxed in r²SCAN", "program": "dft", "settings": {"hybrid": "LC-wPBE"}, "run_in": "LC-ωPBE", "as_run": ["The DFT code calculated the crystal as relaxed in r²SCAN, with no atom moved, in LC-ωPBE, which has no exact exchange at short range and 100% at long range, on PBE."], "in_general": "CAM-B3LYP (Yanai et al., 2004) and LC-ωPBE (Vydrov and Scuseria, 2006) lack a crystal's screening. Spin–orbit coupling and zero-point motion are left out. Allowing for those, in our tests CAM-B3LYP's gaps were 1 to 3 eV too wide in semiconductors and main-group oxides, and LC-ωPBE's 4 to 5, reaching 5 and 7 with partly filled d shells. CAM-B3LYP was within about 1 eV in alkali halides and alkaline-earth fluorides. The DFT code gives the levels and the moments. Our own scripts find the band edges, taking levels between the k-mesh's points from a like hybrid of shorter range."}, "notes": ["The DFT code calculated the crystal as relaxed in r²SCAN, with no atom moved, in LC-ωPBE, which has no exact exchange at short range and 100% at long range, on PBE."], "values": {"band_gap_by_LC-ωPBE_in_eV": 7.33}, "structure": {"cell": {"a": 6.019}, "sites": [["Ag", "6c", 0.25, 0.5, 0], ["P", "2a", 0, 0, 0], ["O", "8e", 0.1488, 0.1488, 0.1488]], "relaxed_in": "r²SCAN", "starting_structure": "a measured one from the Crystallography Open Database"}, "notes_on_the_results": {"notes": ["Band gap (LC-ωPBE): 7.33 eV, indirect, from M to Γ. The least direct gap is 7.48 eV, at Γ. r²SCAN's own gap is 0.59 eV, and its least direct gap is 0.72 eV."]}, "run_times": {"this_calculation": ["LC-ωPBE single point (16 atoms, 5×5×5 k-mesh): 64 s on 16 vCPUs (Intel Xeon).", "The DFT code, double-range-separated hybrid single point with band energies (16 atoms, 5×5×5 k-mesh, bands at 2 k-points): 1.8 min on 16 vCPUs (Intel Xeon).", "Together these used 45 vCPU-minutes."]}}